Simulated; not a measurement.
{"material": "amorphous SiO₂/largely crystalline HfO₂ with an oxide layer of 75% Ac and 25% Mg", "family": "dipole layers between amorphous silica and largely crystalline hafnia", "design": {"dopant": "Mg", "codopant": "Ac", "share": 75}, "added_cations_1e14_per_cm2": {"Ac": 5.44, "Mg": 1.81}, "method": "Learned potentials made this structure. NEP89 quenched the two films, and PET-MAD relaxed them, and then, with every mass set to 25 u, melted the middle of the stack at 5000 K, held it at 3200 K for 4.5 ps, cooled it to 1400 K in 9 ps and then to 100 K, and relaxed it. r²SCAN at 500 eV (PAW, Γ point, dipole correction) then relaxed it for up to 12 steps, towards 0.12 eV/Å. Atoms tagged 0 stayed where the potentials put them, and those tagged 2 moved as one body. The undoped stacks' and crystalline oxides' values were calculated beforehand in the DFT code, with the same PAW files. A threshold shift is the vacuum step of a blank, which is the same stack with a layer of HfO₂, less this stack's.", "check_against_measurements": "This method missed its check: for six elements, differences between mean shifts were 0.32 V off, where 0.25 was allowed and predicting no change gives 0.44. That supports a large change's direction, and not its size. The other quantities are unchecked. No measured shift was compared for Ac.", "limits": "There is no silicon channel, gate metal or fixed charge, and the layer was put at the interface by hand. The potentials have no explicit long-range electrostatics. PET-MAD's energies favour large dipoles more than r²SCAN's do, so it probably exaggerates differences between layers. The slab's free faces can set its gap. The melt's height is fixed by an assumed volume for each oxide, which the added thickness mostly repeats.", "note": "This is one small glass. Its step scatters from glass to glass by 0.6 to 1.2 V, depending on the layer, so only the mean of many is a prediction. A state's shares are as the DFT code divides it among the atoms, and another division would give other shares.", "zero_of_the_shifts": "The blank only adds HfO₂ to HfO₂, which should shift nothing, yet its vacuum step lies 0.26 ± 0.05 V from that of the stack with no layer, for an unknown cause. So the zero of these shifts is unsure by about that much, and those from the blank were mostly more negative than the measured ones.", "threshold_shift_of_all_cells_V": {"mean": -0.437, "standard_error": 0.076, "cells": 127, "mean_from_the_stack_with_no_layer": -0.168}, "r2SCAN": {"vacuum_step_hafnia_less_silica_eV": -0.641, "slab_gap_eV": 4.053, "highest_filled_state_shares": {"Si": 0.01, "O": 0.95, "Hf": 0.02, "Ac": 0.02, "Mg": 0.0}, "lowest_empty_state_shares": {"Si": 0.05, "O": 0.46, "Hf": 0.48, "Ac": 0.01, "Mg": 0.0}, "threshold_shift_V": -1.142, "largest_force_left_eV_per_angstrom": 0.104, "dopants": {"Ac": {"effective_coordination_number": 5.85, "oxygen_bond_angstrom": 2.556, "share_of_its_oxygens_on_Si": 0.54, "share_of_its_oxygens_on_Hf": 0.54}, "Mg": {"effective_coordination_number": 4.61, "oxygen_bond_angstrom": 2.041, "share_of_its_oxygens_on_Si": 1.0, "share_of_its_oxygens_on_Hf": 0.0}}, "Si_O_Si_bridges": 40, "oxygens_on_one_Si": 16, "O_O_bonds": 0}, "structure_from_the_learned_potentials": {"cell_angstrom": [10.5, 10.5, 30.0], "elements": "Si Si Si O O Si O Si O O O O O Si O Si O Si O O O Si O O Si O O O O O Si Si Si O Si Si O Si O O O O Si O Si O O O O O Si Si O O O Si Si O O O Si O O Si O O O O O O O O O O Hf O Hf Hf Hf O O Hf O O O O O O Hf Hf O Hf Hf O O Hf Hf O O Hf Hf Hf O O O Hf O Hf O Hf Hf O O O O O Hf O O Hf O O O O O O O O O O Hf O O O O O Hf O O Hf O O O Hf O Ac O Ac O Ac O O O O O Mg Ac Ac Ac O O Mg O", "tags": "0111111110000101010111011111001000110011111001111100000000010000100101112111222211211221122121221212212121112212111211221111212112112221212222211111111111111111111", "positions_angstrom": [[6.223, 4.49, 6.741], [6.13, 4.413, 9.846], [8.353, 2.573, 11.01], [3.156, 2.325, 12.375], [10.291, 8.691, 19.105], [1.338, 5.635, 10.982], [1.062, 4.766, 9.644], [9.538, 10.477, 14.934], [5.766, 1.183, 15.307], [4.187, 0.811, 6.09], [7.568, 8.087, 6.192], [6.368, 3.982, 8.269], [7.666, 4.291, 5.993], [4.989, 7.103, 13.827], [9.73, 7.758, 7.673], [4.558, 2.443, 11.594], [4.166, 2.169, 8.284], [7.998, 8.005, 14.253], [9.373, 4.705, 7.927], [8.768, 2.54, 12.551], [3.581, 9.948, 13.559], [3.003, 8.756, 12.685], [4.89, 8.663, 6.545], [10.378, 5.836, 11.689], [9.409, 7.135, 11.609], [5.892, 6.05, 10.304], [8.286, 6.938, 10.448], [6.668, 9.059, 10.702], [3.679, 10.112, 8.384], [10.27, 10.38, 7.401], [7.262, 10.299, 9.685], [9.988, 9.17, 8.414], [6.169, 7.696, 7.001], [6.127, 0.39, 8.566], [6.815, 7.505, 10.108], [4.588, 1.102, 16.439], [9.416, 6.224, 5.644], [9.2, 7.764, 6.138], [9.697, 3.059, 10.163], [2.368, 5.045, 12.039], [1.893, 7.922, 13.5], [10.352, 8.402, 11.246], [1.306, 8.506, 10.501], [8.571, 9.499, 9.092], [10.389, 3.931, 8.94], [6.377, 7.883, 14.166], [7.801, 1.121, 10.475], [7.333, 3.799, 10.684], [1.959, 7.023, 10.408], [8.638, 7.249, 12.985], [9.216, 4.729, 6.297], [3.746, 9.859, 6.764], [6.428, 7.874, 8.624], [5.076, 3.48, 6.135], [2.205, 9.547, 6.223], [0.645, 10.102, 6.067], [0.906, 2.618, 6.398], [0.977, 9.071, 9.035], [0.717, 1.18, 5.596], [4.766, 3.843, 10.634], [3.995, 2.358, 6.664], [5.842, 6.102, 6.703], [2.51, 2.918, 6.272], [4.596, 0.791, 9.047], [4.609, 1.125, 10.606], [0.59, 2.769, 8.018], [10.373, 3.712, 5.721], [2.379, 9.393, 11.299], [10.183, 8.895, 5.372], [0.947, 7.11, 16.314], [5.653, 2.329, 12.759], [5.107, 5.554, 13.45], [9.865, 4.656, 22.806], [6.721, 5.759, 18.826], [9.704, 7.715, 17.062], [8.401, 7.16, 15.575], [1.116, 0.521, 23.099], [6.365, 8.43, 24.195], [2.861, 3.183, 24.198], [6.365, 9.903, 22.806], [2.616, 4.174, 19.742], [9.67, 2.075, 20.469], [6.364, 1.931, 22.613], [1.045, 1.094, 20.853], [4.457, 10.088, 17.158], [4.613, 1.886, 24.571], [1.114, 1.891, 24.571], [4.589, 0.676, 20.991], [6.336, 1.859, 20.5], [9.864, 3.185, 24.198], [2.866, 9.906, 22.812], [9.783, 7.133, 20.438], [6.361, 3.182, 24.197], [6.406, 0.399, 19.093], [1.114, 7.139, 24.571], [9.868, 8.434, 24.2], [8.145, 9.839, 19.219], [2.865, 1.934, 22.612], [7.875, 8.648, 17.697], [4.614, 0.52, 23.097], [4.612, 5.768, 23.091], [8.417, 4.548, 18.71], [6.368, 7.18, 22.609], [5.485, 8.291, 19.397], [8.11, 1.887, 24.569], [1.186, 10.306, 19.157], [4.673, 5.992, 20.984], [4.396, 9.99, 19.208], [8.115, 7.137, 24.564], [1.114, 5.773, 23.095], [6.464, 6.913, 20.47], [1.11, 4.334, 24.624], [8.131, 0.716, 21.022], [10.204, 3.488, 19.174], [1.246, 0.408, 17.342], [4.613, 4.328, 24.619], [3.105, 2.374, 20.536], [2.681, 8.911, 19.4], [9.87, 1.936, 22.614], [2.865, 8.432, 24.198], [2.937, 1.064, 19.108], [8.045, 8.356, 20.555], [9.533, 6.252, 18.57], [9.655, 0.736, 18.97], [8.113, 4.329, 24.62], [8.253, 5.835, 20.948], [9.867, 9.906, 22.811], [7.84, 3.117, 20.075], [1.046, 6.24, 20.858], [6.364, 4.653, 22.806], [2.93, 6.133, 20.047], [3.745, 6.184, 18.266], [4.616, 7.135, 24.564], [2.863, 7.183, 22.611], [9.875, 7.185, 22.612], [4.272, 7.678, 12.407], [8.113, 5.768, 23.093], [0.398, 0.319, 14.085], [2.861, 4.656, 22.809], [8.114, 0.518, 23.098], [4.616, 9.576, 24.623], [8.113, 9.578, 24.623], [1.117, 9.582, 24.628], [4.159, 4.142, 17.741], [8.969, 1.395, 15.457], [0.761, 2.325, 12.804], [4.071, 7.362, 15.138], [2.104, 5.622, 14.861], [2.506, 4.055, 16.728], [0.419, 2.655, 16.826], [8.462, 3.839, 16.906], [10.065, 9.44, 16.072], [4.892, 3.135, 20.041], [3.244, 1.275, 15.529], [0.66, 3.671, 14.597], [4.252, 5.608, 11.698], [7.219, 2.996, 14.864], [5.823, 7.17, 17.013], [2.158, 9.429, 15.626], [5.42, 4.837, 16.427], [4.86, 2.256, 17.51], [4.321, 1.196, 13.839], [8.391, 9.574, 14.169]]}, "structure_after_r2SCAN": {"cell_angstrom": [10.5, 10.5, 30.0], "elements": "Si Si Si O O Si O Si O O O O O Si O Si O Si O O O Si O O Si O O O O O Si Si Si O Si Si O Si O O O O Si O Si O O O O O Si Si O O O Si Si O O O Si O O Si O O O O O O O O O O Hf O Hf Hf Hf O O Hf O O O O O O Hf Hf O Hf Hf O O Hf Hf O O Hf Hf Hf O O O Hf O Hf O Hf Hf O O O O O Hf O O Hf O O O O O O O O O O Hf O O O O O Hf O O Hf O O O Hf O Ac O Ac O Ac O O O O O Mg Ac Ac Ac O O Mg O", "tags": "0111111110000101010111011111001000110011111001111100000000010000100101112111222211211221122121221212212121112212111211221111212112112221212222211111111111111111111", "positions_angstrom": [[6.223, 4.49, 6.741], [6.127, 4.435, 9.847], [8.35, 2.602, 11.015], [3.203, 2.352, 12.373], [10.436, 8.965, 19.185], [1.355, 5.633, 10.936], [1.094, 4.751, 9.599], [9.566, 10.639, 14.927], [5.807, 1.292, 15.31], [4.187, 0.811, 6.09], [7.568, 8.087, 6.192], [6.368, 3.982, 8.269], [7.666, 4.291, 5.993], [5.088, 7.133, 13.811], [9.73, 7.758, 7.673], [4.591, 2.453, 11.586], [4.166, 2.169, 8.284], [8.101, 8.097, 14.273], [9.373, 4.705, 7.927], [8.774, 2.614, 12.543], [3.682, 9.99, 13.499], [3.096, 8.782, 12.653], [4.89, 8.663, 6.545], [10.374, 5.83, 11.595], [9.451, 7.16, 11.645], [5.888, 6.067, 10.287], [8.251, 6.998, 10.555], [6.64, 9.097, 10.688], [3.679, 10.112, 8.384], [10.27, 10.38, 7.401], [7.264, 10.32, 9.693], [9.988, 9.17, 8.414], [6.169, 7.696, 7.001], [6.127, 0.39, 8.566], [6.794, 7.534, 10.129], [4.621, 1.266, 16.432], [9.416, 6.224, 5.644], [9.2, 7.764, 6.138], [9.688, 3.062, 10.135], [2.366, 5.04, 12.007], [1.963, 7.971, 13.453], [10.391, 8.417, 11.244], [1.347, 8.503, 10.496], [8.571, 9.499, 9.092], [10.389, 3.931, 8.94], [6.496, 7.909, 14.09], [7.808, 1.146, 10.464], [7.343, 3.828, 10.659], [1.963, 7.013, 10.347], [8.828, 7.256, 13.099], [9.216, 4.729, 6.297], [3.746, 9.859, 6.764], [6.428, 7.874, 8.624], [5.076, 3.48, 6.135], [2.205, 9.547, 6.223], [0.645, 10.102, 6.067], [0.906, 2.618, 6.398], [0.977, 9.071, 9.035], [0.717, 1.18, 5.596], [4.768, 3.853, 10.612], [3.995, 2.358, 6.664], [5.842, 6.102, 6.703], [2.51, 2.918, 6.272], [4.596, 0.791, 9.047], [4.617, 1.132, 10.595], [0.59, 2.769, 8.018], [10.373, 3.712, 5.721], [2.471, 9.368, 11.238], [10.183, 8.895, 5.372], [1.023, 7.365, 16.359], [5.718, 2.355, 12.707], [5.176, 5.573, 13.447], [10.054, 5.004, 22.869], [6.922, 6.074, 18.872], [9.794, 7.96, 17.121], [8.459, 7.366, 15.677], [1.304, 0.869, 23.162], [6.553, 8.778, 24.259], [3.049, 3.531, 24.261], [6.553, 10.251, 22.87], [2.817, 4.49, 19.888], [9.861, 2.369, 20.514], [6.553, 2.279, 22.676], [1.222, 1.377, 20.941], [4.549, 10.285, 17.224], [4.801, 2.234, 24.634], [1.303, 2.239, 24.634], [4.773, 0.999, 21.06], [6.52, 2.152, 20.546], [10.053, 3.533, 24.262], [3.054, 10.254, 22.876], [9.956, 7.41, 20.49], [6.55, 3.53, 24.261], [6.577, 0.691, 19.15], [1.303, 7.487, 24.635], [10.056, 8.782, 24.263], [8.328, 10.125, 19.277], [3.054, 2.282, 22.676], [8.004, 8.92, 17.791], [4.803, 0.867, 23.161], [4.801, 6.116, 23.155], [8.585, 4.814, 18.754], [6.556, 7.528, 22.672], [5.64, 8.584, 19.464], [8.299, 2.235, 24.632], [1.371, 10.522, 19.251], [4.854, 6.318, 21.054], [4.565, 10.279, 19.263], [8.304, 7.484, 24.628], [1.302, 6.121, 23.158], [6.645, 7.211, 20.507], [1.299, 4.681, 24.688], [8.314, 1.016, 21.084], [10.384, 3.771, 19.235], [1.432, 0.483, 17.424], [4.802, 4.676, 24.682], [3.275, 2.665, 20.584], [2.874, 9.141, 19.56], [10.059, 2.284, 22.678], [3.054, 8.78, 24.261], [3.083, 1.328, 19.187], [8.218, 8.651, 20.618], [9.707, 6.518, 18.647], [9.853, 1.03, 19.021], [8.301, 4.677, 24.684], [8.43, 6.138, 21.033], [10.056, 10.254, 22.874], [8.018, 3.408, 20.135], [1.23, 6.564, 20.943], [6.552, 5.001, 22.869], [3.116, 6.492, 20.103], [3.901, 6.435, 18.325], [4.804, 7.482, 24.628], [3.052, 7.531, 22.674], [10.064, 7.533, 22.675], [4.353, 7.686, 12.379], [8.302, 6.116, 23.157], [0.432, 0.474, 14.09], [3.05, 5.004, 22.873], [8.303, 0.866, 23.161], [4.805, 9.924, 24.686], [8.302, 9.926, 24.687], [1.305, 9.93, 24.691], [4.266, 4.361, 17.816], [8.975, 1.542, 15.455], [0.79, 2.514, 12.817], [4.187, 7.467, 15.113], [2.175, 5.755, 14.944], [2.584, 4.249, 16.846], [0.49, 2.769, 16.864], [8.607, 4.032, 17.0], [10.107, 9.67, 16.116], [5.075, 3.382, 19.962], [3.287, 1.386, 15.501], [0.703, 3.84, 14.666], [4.258, 5.595, 11.735], [7.214, 3.182, 14.943], [5.901, 7.458, 17.052], [2.174, 9.576, 15.562], [5.53, 5.052, 16.509], [4.88, 2.463, 17.459], [4.402, 1.242, 13.826], [8.48, 9.665, 14.141]]}, "run_times": ["melt and quench of 2 cells with the learned potential PET-MAD, 64 runs (163 atoms): 2,132 to 4,833 s each on 4 vCPUs (AMD EPYC, Intel Xeon).", "r²SCAN relaxation, 127 runs (163 atoms): 269 to 2,180 s each on 16 vCPUs (AMD EPYC, Intel Xeon).", "HSE06 single point, 4 runs (163 atoms): 701 to 1,604 s each on 16 vCPUs (AMD EPYC, Intel Xeon)."]}